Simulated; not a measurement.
{"formula": "Ga5As3S3", "space_group": "Pmm2", "property": "elastic stiffness", "method": {"name": "r²SCAN, from the stresses under strains of about 1% with the atoms relaxed, at 0 K", "program": "dft", "known_error": "In our tests of r²SCAN on semiconductors and insulators without moments, the bulk modulus was typically 6% from the measured one (167 crystals), and the shear modulus 4%, mostly too high (57)."}, "notes": ["The constants are the independent ones, in Voigt's notation, with x along a and y in the plane of a and b.", "The first three moduli are a polycrystal's, as Hill's means of Reuss's and Voigt's bounds, and they give the sound speeds and the Debye temperature. The hydrostatic bulk modulus is a single crystal's, in the limit of zero pressure. The minimum conductivity is Cahill's estimate of what vibrations alone would carry in the same solid fully disordered, at high temperature, and isn't the crystal's.", "An elastically stable crystal can still have unstable vibrations.", "The remaining notes are on the crystal's structure and ground state.", "The gap in r²SCAN is typically 20 to 30% too narrow, by our tests."], "structure": {"cell": {"a": 3.884, "b": 11.606, "c": 5.577}, "sites": [["Ga", "1a", 0, 0, 0], ["Ga", "2g", 0, 0.3454, 0.0274], ["Ga", "2h", 0.5, 0.1748, 0.5042], ["As", "1c", 0.5, 0, 0.2597], ["As", "2g", 0, 0.1767, 0.7627], ["S", "1b", 0, 0.5, 0.7964], ["S", "2h", 0.5, 0.3401, 0.2738]], "relaxed_in": "r²SCAN", "starting_structure": "a calculated one, made by putting other elements into a structure from the Materials Project or the Crystallography Open Database and relaxing it with the learned potential PET-OMat"}, "values": {"bulk_modulus_GPa": 51.3, "shear_modulus_GPa": 30.5, "young_modulus_GPa": 76.4, "poisson_ratio": 0.25, "elastically_stable": true, "elastic_constants_GPa": {"C11": 123, "C12": 11.0, "C13": 32.7, "C22": 114, "C23": 31.3, "C33": 77.3, "C44": 29.1, "C55": 43.0, "C66": 15.2}, "density_g_per_cm3": 4.42, "hydrostatic_bulk_modulus_GPa": 50.9, "bulk_modulus_bounds_GPa": [50.9, 51.6], "shear_modulus_bounds_GPa": [27.7, 33.4], "universal_anisotropy_index": 1.1, "bulk_over_shear_modulus": 1.68, "young_moduli_along_x_y_z_GPa": [109, 101, 61.5], "linear_compressibilities_along_x_y_z_per_TPa": [5.39, 6.01, 8.22], "longitudinal_sound_speed_km_per_s": 4.56, "transverse_sound_speed_km_per_s": 2.63, "mean_sound_speed_km_per_s": 2.92, "debye_temperature_K": 306, "minimum_lattice_thermal_conductivity_W_per_m_K": 0.68}, "ground_state": {"method": "r²SCAN", "program": "dft", "energy_above_hull_meV_per_atom": 20, "magnetic_order": "none"}, "run_times": {"this_property": ["r²SCAN relaxation in a fixed cell for the elastic constants, 6 runs (11 atoms, 72 k-points): from 16 s to 22 s (both of those: 4 steps) on 16 vCPUs (AMD EPYC), summing to 1.9 min.", "r²SCAN relaxation in a fixed cell for the elastic constants (11 atoms, 72 k-points, 4 steps): 40 s on 4 vCPUs (AMD EPYC).", "Together these used 33 vCPU-minutes."]}}